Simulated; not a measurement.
{"formula": "Rb3NdAc2O6", "space_group": "C2/m", "property": "relaxed structure and formation energy", "method": {"name": "r²SCAN", "program": "our DFT code", "known_error": "On compounds of trivalent lanthanides with 4f in the core in our tests, it missed measured volumes by 1.5% and five formation enthalpies by 0.1 eV per atom on average."}, "notes": ["A learned potential took the relaxation's first steps, and DFT finished it. No distortion of lower symmetry was looked for, except any that an order of spins or orbitals brings, so the crystal may be unstable against one.", "The hull is built from a list of measured and predicted phases of these elements, in the same method. Most of those were relaxed by a learned potential and then loosely by DFT, which in a few left the potential's cell as it was.", "A label such as Rb1 counts that element's sites, in the structure's order.", "The formation energy is relative to bcc Rb, double hcp Nd, fcc Ac and O₂ molecules.", "Our list of phases has no other structure of this formula, so none was compared.", "Nd is calculated as trivalent, with its 4f electrons held in the core, so their moment and levels are left out. Its PAW file is pslibrary's, regenerated with an added f projector that was set by agreement with VASP.", "Holding 4f in the core leaves false steps in formation energy from one lanthanide to the next. In our tests against measurement, and relative to La₂O₃, the sesquioxides in plain r²SCAN are bound too weakly by 0.4 eV for each Pr, 0.25 for Nd and 0.1 for Sm, and too strongly by up to 0.1 for Tb to Er and 0.2 for Tm. Gd's and Lu's, with 4f in the valence, are 0.15 and 0.2 too weak on that scale. The steps are smaller in alloys. The energy above the hull mostly cancels these steps. A frozen 4f shell overstates the lanthanides' contraction. In our r²SCAN tests against measured cells, insulators' volumes were typically 2% too large with Pr or Nd and 1 to 2% too small with Dy to Tm, against 0.5% too large with Y, La or Lu.", "Actinium has no stable isotope, so this crystal is radioactive.", "The gap in r²SCAN is usually too narrow, but the 4f levels that are left out, above all Pr's and Tb's, can really lie inside a wide gap, and make the real one narrower still."], "values": {"formation_energy_eV_per_atom": -2.757, "energy_above_hull_meV_per_atom": 4, "band_gap_eV": 3.7, "gap_is_direct": false, "least_direct_gap_eV": 3.74, "density_g_per_cm3": 6.41, "volume_Å3_per_atom": 20.53, "magnetic_order_without_4f_moments": "none", "dimensions_of_bonding": 3, "is_polar": false, "nearest_neighbours_Å": {"Nd–O": 2.44, "Ac–O": 2.54, "Rb–O": 2.96}, "neighbours": {"Rb1": "6 O (4 at 2.99 and 2 at 3.07 Å) [RbO₆ octahedron, angles 76 to 104°]", "Rb2": "6 O (2 at 2.96, 2 at 2.98 and 2 at 3.10 Å) [RbO₆ octahedron, angles 76 to 103°]", "Nd": "6 O at 2.44 Å [NdO₆ octahedron, angles 83 to 97°]", "Ac": "6 O at 2.54 Å [AcO₆ octahedron, angles 79 to 99°]", "O1": "1 Nd at 2.44 Å, 2 Ac at 2.54 Å and 3 Rb (2 at 2.96 and 1 at 3.07 Å)", "O2": "1 Nd at 2.44 Å, 2 Ac at 2.54 Å and 3 Rb (1 at 2.98, 1 at 2.99 and 1 at 3.10 Å)"}, "shortest_distances_of_other_pairs_Å": {"Rb–Rb": 3.72, "Ac–Ac": 3.8, "Nd–Ac": 3.8, "Rb–Nd": 3.93, "Rb–Ac": 3.95}, "lowest_mixture_of_other_formulas": [{"formula": "RbAcO2", "space_group": "R-3m", "share_of_atoms": 0.667, "formation_energy_eV_per_atom": -2.748, "structure_is_by_analogy": true}, {"formula": "RbNdO2", "space_group": "R-3m", "share_of_atoms": 0.333, "formation_energy_eV_per_atom": -2.788, "structure_is_from": "the Materials Project"}], "energy_above_that_mixture_meV_per_atom": 4}, "structure": {"cell": {"a": 6.577, "b": 11.394, "c": 6.931, "beta": 108.41}, "sites": [["Rb", "2a", 0, 0, 0], ["Rb", "4g", 0, 0.3366, 0], ["Nd", "2d", 0, 0.5, 0.5], ["Ac", "4h", 0, 0.1668, 0.5], ["O", "4i", 0.2403, 0, 0.6851], ["O", "8j", 0.2223, 0.3394, 0.6853]], "relaxed_in": "r²SCAN", "before_relaxation": {"source": "a calculated one from the Alexandria database", "space_group": "C2/m", "cell": {"a": 6.608, "b": 11.451, "c": 6.998, "beta": 108.3}, "sites": [["Rb", "2a", 0, 0, 0], ["Rb", "4g", 0, 0.3366, 0], ["Nd", "2d", 0, 0.5, 0.5], ["Ac", "4h", 0, 0.1668, 0.5], ["O", "4i", 0.2392, 0, 0.6834], ["O", "8j", 0.2221, 0.3391, 0.6836]]}}, "notes_on_the_results": {"notes": ["Through its 6 O, Nd shares edges with 6 Ac. Through its 6 O, Ac shares edges with 3 Nd and 3 Ac. That count leaves out Rb.", "No moments survive from a start with parallel spins.", "The band gap is indirect, from the zone-boundary point k = (0, 1, 0) to Γ. The least direct gap lies at Γ. Here k is in the reciprocal axes of the conventional cell.", "A further run with spin–orbit coupling gave no result, since in it the electrons did not reach self-consistency."]}, "run_times": {"relaxation_and_ground_state": ["The learned potential PET-OMat, first guess at the structure, which DFT may not use (12 atoms): 7 s on 4 vCPUs (AMD EPYC).", "Our DFT code, r²SCAN single point, 2 runs (12 atoms): 14 s (180 k-points) and 25 s (36 k-points, spin-polarised) on 4 vCPUs (AMD EPYC).", "Our DFT code, r²SCAN relaxation (12 atoms, 36 k-points, 7 steps): 42 s on 4 vCPUs (AMD EPYC).", "Our DFT code, r²SCAN single point with band energies (12 atoms, 36 k-points, bands at 75 k-points): 6 s on 16 vCPUs (AMD EPYC).", "Our DFT code, r²SCAN single point with band energies (12 atoms, 36 k-points, bands at 17 k-points): 7 s on 4 vCPUs (AMD EPYC)."]}}